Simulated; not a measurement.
{"formula": "Ba2TbNbO6", "space_group": "I4/m", "property": "the electronic and static permittivities, Born charges and optical vibrations at Γ", "method": {"name": "the dielectric response, starting from the crystal as relaxed in r²SCAN0", "program": "our DFT code", "run_in": "r²SCAN0", "as_run": ["Our DFT code calculated the response to a field and the vibrations at Γ by perturbation theory in r²SCAN0, for the relaxed crystal. The force constants come from a coarser k-mesh than usual, and are corrected by the change that r²SCAN shows between the two."], "by_quantity": ["birefringence: r²SCAN0, of the electrons alone, at long wavelengths; in size", "refractive index: r²SCAN0, of the electrons alone, at long wavelengths"], "in_general": "Perturbation theory gives the electronic permittivity and, except in most magnets, the Born charges. Where it can't take the ground state's functional, another stands in. Harmonic vibrations give the ions' part. Against measurements, r²SCAN's electronic permittivity was typically 5% off (HSE06's 2%), at worst 31% high or 66% low, and the top frequency 3%. Across 120 crystals, r²SCAN's static permittivity was typically 4% off below 20, and 21% above. Our DFT code gives the electrons' response and force constants. A repeat uses VASP. Our own scripts take slopes where runs give only forces or Berry phases, impose symmetry and sum rules, find the modes, and apply Gonze and Lee's formulas.", "caveats": ["Our PAW files hold the 4f electrons of Tb in the core, as those of a trivalent ion, so its 4f moments and levels are left out unless a method treats that shell by name."]}, "notes": ["Our DFT code calculated the response to a field and the vibrations at Γ by perturbation theory in r²SCAN0, for the relaxed crystal. The force constants come from a coarser k-mesh than usual, and are corrected by the change that r²SCAN shows between the two."], "structure": {"cell": {"a": 5.946, "c": 8.472}, "sites": [["Ba", "4d", 0, 0.5, 0.25], ["Tb", "2a", 0, 0, 0], ["Nb", "2b", 0, 0, 0.5], ["O", "4e", 0, 0, 0.2656], ["O", "8h", 0.2363, 0.2957, 0]], "relaxed_in": "r²SCAN0", "starting_structure": "a measured one from the Crystallography Open Database"}, "values": {"electronic_permittivity": 4.03, "static_permittivity": 38.1, "refractive_index": 2.007, "birefringence": 0.011, "lowest_optical_vibration_at_Γ_in_cm⁻¹": 39, "highest_vibration_at_Γ_without_the_longitudinal_shift_in_cm⁻¹": 830, "highest_vibration_at_Γ_with_the_longitudinal_shift_in_cm⁻¹": 830}, "notes_on_the_results": {"notes": ["Electronic permittivity ε∞, with the ions held: 4.02 in the plane of a and b and 4.06 along c, with a mean of 4.03. Well below the gap and above the vibrations, the mean gives a refractive index of 2.007, and the birefringence is 0.011, with the higher index for a field along c.", "Born charges in e, as means over directions: Ba +2.69, Tb +4.70, Nb +6.81, O1 −2.81 (principal values −4.60, −1.91 and −1.91), O2 −2.82 (principal values −4.57, −1.97 and −1.92).", "Static permittivity, with the ions free and the cell held: 39.4 in the plane of a and b and 35.5 along c, with a mean of 38.1. Of the 34.1 that the ions add to the mean, 10.6 comes from the vibration at 106 cm⁻¹ (kinetic energy 52% Ba, 29% O and 11% Tb), 8.92 from that at 170 cm⁻¹ (51% Tb and 45% O) and 5.34 from that at 177 cm⁻¹ (51% Tb and 48% O). The polar vibrations' mean frequency, weighted by what each adds and taken over inverse squares, is 140 cm⁻¹.", "Optical vibrations at Γ, without the longitudinal shift, run from 39 to 830 cm⁻¹, and number 27. The lowest one's kinetic energy is 96% O, and the highest one's 100% O. With the field that a long polar wave brings, the polar vibrations reach 715 cm⁻¹ at most, so the highest frequency is still the 830 of one that isn't polar."]}, "run_times": {"this_calculation": ["Our DFT code, r²SCAN0 DFPT Γ-point phonons with their ground state (10 atoms, 3×3×3 k-mesh): 3.5 min on 16 vCPUs (AMD EPYC).", "Our DFT code, r²SCAN DFPT Γ-point phonons with their ground state (10 atoms, 3×3×3 k-mesh): 85 s on 4 vCPUs (AMD EPYC).", "Our DFT code, r²SCAN DFPT Γ-point phonons with their ground state (10 atoms, 4×4×4 k-mesh): 1.7 min on 16 vCPUs (Intel Xeon).", "Our DFT code, r²SCAN0 single point (10 atoms, 16 k-points): 12 s on 16 vCPUs (AMD EPYC).", "Our DFT code, r²SCAN0 DFPT permittivity and Born charges with their ground state, 2 runs (10 atoms): 72 s (16 k-points) and 3.6 min (4×4×4 k-mesh) on 16 vCPUs.", "Together these used 2.8 vCPU-hours."]}}